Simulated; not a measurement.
{"formula": "ScZr5Ru4", "space_group": "P4/mmm", "property": "magnetic ground state among collinear orders", "method": {"name": "r²SCAN", "program": "dft", "known_error": "On metals with no moment on V to Ni or in an f shell in our tests, it told rightly whether a magnet has a net moment or is an antiferromagnet in 4 of 7, gave moments to 7 of 18 that have no magnetic order, and made weak magnets' moments several times too large. Its competing phases and elements may have used any of our builds. Put on one zero, their energies agreed within 0.13 meV per atom in nine of ten, but about one magnetic run in fifty ended in another state."}, "notes": ["The moments are spins alone, and a site's is that within a sphere whose radius is about 0.4 of its atom's shortest bond.", "A label such as Zr2 counts that element's sites, in the structure's order.", "The polarisation is averaged over about 0.1 eV.", "r²SCAN can give a metal moments that are too large, or that the real one lacks, and can choose the wrong order."], "caution": "Some of these results are doubtful; see the notes after them.", "values": {"magnetic_order": "ferromagnetic", "kind_of_order_is_decided_in_this_method": false, "net_moment_μB_per_formula_unit": 2.58, "magnetisation_T": 0.16, "site_moments_μB": {"Sc": 0.72, "Zr2": 0.35, "Ru1": 0.12}, "spin_polarisation_at_fermi_level_percent": 10, "list_of_orders": [{"order": "spins opposed in none of the Sc–Sc pairs at 3.26 Å, none of the Zr2–Zr2 pairs at 4.50 Å and all at 13.03 Å", "energy_meV_per_magnetic_atom": -6.0}, {"order": "parallel spins", "energy_meV_per_magnetic_atom": 0}, {"order": "spins opposed in all of the Zr2–Zr2 pairs at 4.50 Å and all at 13.03 Å (no moment on Sc)", "energy_meV_per_magnetic_atom": 24}]}, "structure": {"cell": {"a": 3.261, "c": 17.533}, "sites": [["Sc", "1a", 0, 0, 0], ["Zr", "1d", 0.5, 0.5, 0.5], ["Zr", "2h", 0.5, 0.5, 0.1284], ["Zr", "2h", 0.5, 0.5, 0.3138], ["Ru", "2g", 0, 0, 0.2206], ["Ru", "2g", 0, 0, 0.4068]], "relaxed_in": "r²SCAN", "starting_structure": "a calculated one from the Alexandria database"}, "ground_state": {"method": "r²SCAN", "program": "dft", "energy_above_hull_meV_per_atom": 54}, "notes_on_the_results": {"notes": ["By their coarse meshes of k-points, the list's energies can be several meV off.", "The magnetic order is undecided, since the lowest states are too close to rank with confidence. One of them has opposed spins and no net moment, and the values are for another.", "No state is clearly lower than this one, of those found from 15 collinear starts. The list's distances and energies, per Sc, are from rougher runs with fewer k-points, on the structure relaxed from parallel spins. With the full k-points, and relaxed only where that promised a gain, the best other state lies 0.4 meV per Sc lower. That is so slight that parallel spins are shown by convention. Most of the moment lies outside the spheres of the atoms that count as magnetic, so these energies aren't couplings between those atoms' spins. The list leaves out further states, from +85 up."]}}